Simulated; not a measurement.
{"material": "amorphous Hf₅₄Ti₄₆ oxide", "nominal_atomic_percent": {"Hf": 18.0, "O": 66.67, "Ti": 15.33}, "how_its_cells_were_made": "The learned potential PET-MAD-S 1.6 cooled 6 melts of about 100 atoms (starting temperature 3800 to 4400 K) at 84 to 96 K/ps, with its pressure corrected to DFT's, to 45% of their starting temperature, and then to 300 K in a few ps. VASP, in r²SCAN+rVV10 without spin, then relaxed each glass's atoms and volume at 0 K. Springs kept the hot anions from pairing. So fast a quench leaves more disorder than a real glass has, and the composition may really crystallise or unmix.", "cell": "Number 2 of 6. One cell's values scatter about the glass's.", "atoms_in_the_cell": {"Hf": 18, "O": 66, "Ti": 15}, "structure": {"method": "A learned potential's quench, last relaxed in r²SCAN+rVV10 by our DFT code.", "cubic_cell_side_angstrom": 10.624, "positions_angstrom": {"Hf": [[7.43, 4.18, 3.1], [2.19, 6.43, 5.76], [9.14, 7.86, 9.12], [10.62, 9.67, 4.6], [5.21, 0.69, 7.12], [6.8, 10.37, 10.21], [7.81, 0.92, 4.95], [0.43, 5.3, 8.55], [9.02, 1.36, 1.93], [1.26, 9.0, 7.71], [1.96, 1.85, 7.1], [7.64, 2.91, 7.74], [4.53, 4.15, 7.9], [2.4, 3.43, 10.4], [5.01, 5.92, 4.71], [1.31, 1.84, 3.44], [9.56, 4.97, 0.76], [4.25, 8.06, 1.54]], "O": [[5.96, 9.34, 1.25], [4.47, 3.87, 10.17], [9.3, 5.84, 9.59], [10.24, 8.36, 3.07], [6.61, 10.07, 6.26], [2.42, 7.29, 2.0], [1.04, 2.55, 5.4], [5.41, 10.13, 8.76], [8.89, 3.38, 1.63], [3.3, 2.05, 3.43], [3.93, 10.37, 5.79], [6.22, 3.96, 1.4], [0.49, 1.66, 1.59], [8.82, 7.31, 5.04], [3.87, 5.24, 6.33], [2.95, 4.49, 1.48], [6.62, 8.54, 4.09], [2.86, 7.74, 7.65], [0.21, 1.93, 8.22], [0.93, 3.78, 3.03], [7.92, 10.52, 3.0], [8.04, 0.92, 8.45], [6.14, 7.05, 6.13], [5.37, 3.88, 3.89], [0.21, 6.08, 1.83], [9.94, 9.56, 8.31], [8.39, 5.87, 2.31], [2.42, 1.46, 10.54], [1.68, 10.01, 9.4], [0.47, 4.08, 10.31], [3.94, 2.42, 6.26], [9.58, 0.14, 0.36], [5.05, 6.36, 2.66], [0.93, 4.87, 6.62], [4.63, 6.5, 0.26], [0.76, 6.27, 4.29], [10.57, 8.0, 10.61], [10.06, 0.88, 3.82], [0.31, 7.19, 7.94], [7.28, 1.41, 0.7], [3.71, 8.77, 10.32], [3.01, 5.32, 4.14], [3.33, 0.69, 8.07], [4.2, 9.41, 3.09], [0.84, 0.1, 6.6], [4.97, 1.03, 0.02], [1.47, 9.75, 1.45], [9.4, 4.58, 4.46], [6.49, 4.55, 7.18], [2.55, 3.4, 8.36], [5.67, 2.4, 8.47], [3.73, 7.56, 4.96], [1.77, 10.46, 4.01], [9.07, 4.49, 7.22], [7.92, 2.39, 3.63], [4.84, 6.02, 8.52], [7.05, 5.37, 4.71], [9.08, 2.1, 6.26], [6.53, 2.02, 6.14], [1.41, 8.45, 5.6], [5.78, 0.85, 4.01], [9.01, 10.0, 5.8], [2.22, 5.79, 9.43], [7.58, 3.5, 9.69], [8.12, 7.36, 7.4], [7.64, 8.65, 9.99]], "Ti": [[3.17, 9.33, 4.64], [1.76, 5.31, 2.84], [10.2, 3.75, 5.79], [6.18, 9.9, 3.01], [3.66, 0.02, 9.77], [3.6, 7.01, 9.19], [4.68, 2.31, 4.48], [0.77, 0.26, 0.26], [7.33, 8.47, 5.82], [7.64, 5.81, 6.45], [6.14, 2.72, 10.48], [4.7, 5.05, 1.29], [9.69, 0.63, 7.57], [9.63, 6.52, 3.66], [0.75, 8.05, 1.55]]}}, "density": {"method": "The volume that VASP's r²SCAN+rVV10 gave after the learned potential's quench.", "known_error": "It was 4% from the measured density (root mean square) in 45 oxide glasses and dense films.", "g_per_cm3": 6.91}, "thermal_conductivity": {"method": "Calculated by the harmonic theory of Allen and Feldman, in r²SCAN+rVV10 without spin, by our plane-wave PAW DFT code. That relaxed the cell's atoms again at its volume, to 0.003 eV/Å, and found its force constants by perturbation theory, at 500 eV and Γ. They were interpolated to 4×4×4 wavevectors, with the long-ranged forces of the Born charges. A mode's diffusivity sums its couplings to the others by the heat flux, and we gave that sum's delta function a Gaussian's standard deviation of 1.2 meV, which is four spacings of the lower half of the modes. The modes have Bose–Einstein statistics, and the structure is frozen at every temperature. Anharmonicity, the long free paths of sound waves, any electrons' heat and a film's interfaces are left out.", "known_error": "It usually reads low, and it failed its check on films. For about 55 bulk oxide glasses at room temperature, it gave a median 0.8 of the measured value, and 0.65 to 1.1 for eight in ten. About a quarter of those were measured as diffusivities, which we multiplied by our own heat capacities. For 19 oxide and nitride films the median was 0.8 too, but that range was 0.5 to 1.6, and it predicted the changes between one laboratory's films no better than assuming none. In–Zn and In–Ga–Zn oxides read 0.45 to 0.75, and no oxide of Hf or Zr could be checked. Other temperatures are nearly unchecked, and the cold values can be much lower still, as Si₃N₄'s was at 100 K.", "at_300_k_w_per_m_k": 0.875, "along_x_y_and_z_at_300_k_w_per_m_k": [0.89, 0.884, 0.853], "by_temperature_w_per_m_k": {"100 K": 0.407, "150 K": 0.579, "200 K": 0.71, "250 K": 0.806, "300 K": 0.875, "400 K": 0.964, "500 K": 1.01, "600 K": 1.04}}, "dielectric_response": {"method": "Perturbation theory in r²SCAN+rVV10 by our DFT code, on a shifted 2×2×2 mesh, with the ions' part from the harmonic modes at Γ. One soft mode can dominate that part in a cell.", "known_error": "These weren't themselves checked against measurements. In 356 oxide cells both constants were a median 2% above those of a method in VASP, whose static constant erred by about 25% against measured oxides. That one was 1.6 to 1.8 times too high for five of nine films with much La or Zr, and only 0.4 to 0.6 of the four highest measured constants, those of Nb₂O₅, SrTa₂O₆, LaLuO₃ and a bismuth borate.", "electronic_dielectric_constant": 4.72, "static_dielectric_constant": 24.6, "mean_born_charges_e": {"Hf": 5.26, "O": -2.52, "Ti": 4.79}}, "run_times": ["r²SCAN+rVV10 relaxation, perturbation theory with a field and Allen–Feldman sums in our DFT code (99 atoms): 677 s on 16 vCPUs (AMD EPYC)."]}